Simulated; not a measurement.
{"series": "Monolayers of SnS's type, with Si and Se above, X and Se below", "what_changes": "the element X", "about": "These values are gathered from the members' own records, and the series may have further members that aren't given here. A pair of members is compared in the methods that have both. The methods disagree on it if two put it in opposite orders, each by more than any stated margin, and it's otherwise too close to tell if one is within that margin. Signs are counted likewise. A percentage is null where the mean size is within the margin. Agreement between methods doesn't show that they're right.", "quantities": [{"quantity": "the size of the polarisation along x, in pC/m", "methods_and_checks": ["Plane-wave PAW DFT in VASP, for free-standing layers with static nuclei, each in its method's own structure. Any values in HSE06 or the RPA are instead single points on the r²SCAN+rVV10 structures. Each layer's type of structure is assumed, and it may never have been made in that form. The layer has two puckered planes, in a rectangular cell of 4 atoms. Its polar shift is the metals' along x (armchair), against the chalcogens that they face across the layer. The barrier is the top of the path over the polar form, with that form's lattice held. A free lattice could instead turn its polar axis by way of the form with the shift along the diagonal, which lies far lower. Polarisations, energies and gaps weren't checked against measurements. r²SCAN+rVV10's polar displacements are 21% off those measured in bulk crystals."], "members": [{"member": "SiGeSe₂ (Si and Se above, Ge and Se below)", "note": "In r²SCAN+rVV10, r²SCAN, PBEsol and LDA another form lies lower. In PBEsol and LDA its energies are single points with 20×20 k-points, which is finer than in most cases. Its own record lists a doubt.", "r²SCAN+rVV10": 558.0, "r²SCAN": 564.0, "PBEsol": 339.0, "LDA": 338.0, "HSE06": 555.0}, {"member": "SiSe", "note": "In r²SCAN+rVV10, r²SCAN, PBEsol and LDA another form lies lower. In PBEsol and LDA its energies are single points with 20×20 k-points, which is finer than in most cases. Its own record lists a doubt.", "r²SCAN+rVV10": 600.0, "r²SCAN": 602.0, "PBEsol": 372.0, "LDA": 372.0, "HSE06": 597.0}, {"member": "SnSiSe₂ (Si and Se above, Sn and Se below)", "note": "In r²SCAN+rVV10, r²SCAN, PBEsol and LDA another form lies lower. In LDA its energies are single points with 20×20 k-points, which is finer than in most cases. Its own record lists a doubt.", "r²SCAN+rVV10": 495.0, "r²SCAN": 509.0, "PBEsol": 328.0, "LDA": 323.0, "HSE06": 492.0}], "agreement": {"margin": 2.0, "all methods": {"on_each_member's_sign": {"agree": 3, "disagree": 0}, "on_each_pair's_order": {"agree": 3, "disagree": 0}}, "r²SCAN against r²SCAN+rVV10": {"on_each_member's_sign": {"agree": 3, "disagree": 0}, "on_each_pair's_order": {"agree": 3, "disagree": 0}, "mean_difference": 7.33, "mean_absolute_difference_as_percent_of_the_mean_size": 1.3, "mean_absolute_difference_in_changes_between_members_as_percent_of_their_mean_size": 11.4}, "PBEsol against r²SCAN+rVV10": {"on_each_member's_sign": {"agree": 3, "disagree": 0}, "on_each_pair's_order": {"agree": 3, "disagree": 0}, "mean_difference": -205.0, "mean_absolute_difference_as_percent_of_the_mean_size": 37.1, "mean_absolute_difference_in_changes_between_members_as_percent_of_their_mean_size": 58.1}, "LDA against r²SCAN+rVV10": {"on_each_member's_sign": {"agree": 3, "disagree": 0}, "on_each_pair's_order": {"agree": 3, "disagree": 0}, "mean_difference": -207.0, "mean_absolute_difference_as_percent_of_the_mean_size": 37.5, "mean_absolute_difference_in_changes_between_members_as_percent_of_their_mean_size": 53.3}, "HSE06 against r²SCAN+rVV10": {"on_each_member's_sign": {"agree": 3, "disagree": 0}, "on_each_pair's_order": {"agree": 3, "disagree": 0}, "mean_difference": -3.0, "mean_absolute_difference_as_percent_of_the_mean_size": 0.5, "mean_absolute_difference_in_changes_between_members_as_percent_of_their_mean_size": 0.0}}}, {"quantity": "the barrier to uniform reversal with the lattice held, in meV per cell", "methods_and_checks": ["Plane-wave PAW DFT in VASP, for free-standing layers with static nuclei, each in its method's own structure. Any values in HSE06 or the RPA are instead single points on the r²SCAN+rVV10 structures. Each layer's type of structure is assumed, and it may never have been made in that form. The layer has two puckered planes, in a rectangular cell of 4 atoms. Its polar shift is the metals' along x (armchair), against the chalcogens that they face across the layer. The barrier is the top of the path over the polar form, with that form's lattice held. A free lattice could instead turn its polar axis by way of the form with the shift along the diagonal, which lies far lower. Polarisations, energies and gaps weren't checked against measurements. r²SCAN+rVV10's polar displacements are 21% off those measured in bulk crystals."], "members": [{"member": "SiGeSe₂ (Si and Se above, Ge and Se below)", "note": "In r²SCAN+rVV10, r²SCAN, PBEsol and LDA another form lies lower. In PBEsol and LDA its energies are single points with 20×20 k-points, which is finer than in most cases. Its own record lists a doubt.", "r²SCAN+rVV10": 686.65, "r²SCAN": 771.68, "PBEsol": 44.15, "LDA": 38.03, "HSE06": 689.36}, {"member": "SiSe", "note": "In r²SCAN+rVV10, r²SCAN, PBEsol and LDA another form lies lower. In PBEsol and LDA its energies are single points with 20×20 k-points, which is finer than in most cases. Its own record lists a doubt.", "r²SCAN+rVV10": 732.4, "r²SCAN": 794.72, "PBEsol": 47.21, "LDA": 43.83, "HSE06": 773.84}, {"member": "SnSiSe₂ (Si and Se above, Sn and Se below)", "note": "In r²SCAN+rVV10, r²SCAN, PBEsol and LDA another form lies lower. In LDA its energies are single points with 20×20 k-points, which is finer than in most cases. Its own record lists a doubt.", "r²SCAN+rVV10": 620.1, "r²SCAN": 725.51, "PBEsol": 104.17, "LDA": 87.44, "HSE06": 633.97}], "agreement": {"margin": 0.5, "all methods": {"on_each_member's_sign": {"agree": 3, "disagree": 0}, "on_each_pair's_order": {"agree": 1, "disagree": 2}}, "r²SCAN against r²SCAN+rVV10": {"on_each_member's_sign": {"agree": 3, "disagree": 0}, "on_each_pair's_order": {"agree": 3, "disagree": 0}, "mean_difference": 84.3, "mean_absolute_difference_as_percent_of_the_mean_size": 12.4, "mean_absolute_difference_in_changes_between_members_as_percent_of_their_mean_size": 38.4}, "PBEsol against r²SCAN+rVV10": {"on_each_member's_sign": {"agree": 3, "disagree": 0}, "on_each_pair's_order": {"agree": 1, "disagree": 2}, "mean_difference": -615.0, "mean_absolute_difference_as_percent_of_the_mean_size": 90.4, "mean_absolute_difference_in_changes_between_members_as_percent_of_their_mean_size": 150.7}, "LDA against r²SCAN+rVV10": {"on_each_member's_sign": {"agree": 3, "disagree": 0}, "on_each_pair's_order": {"agree": 1, "disagree": 2}, "mean_difference": -623.0, "mean_absolute_difference_as_percent_of_the_mean_size": 91.7, "mean_absolute_difference_in_changes_between_members_as_percent_of_their_mean_size": 138.8}, "HSE06 against r²SCAN+rVV10": {"on_each_member's_sign": {"agree": 3, "disagree": 0}, "on_each_pair's_order": {"agree": 3, "disagree": 0}, "mean_difference": 19.3, "mean_absolute_difference_as_percent_of_the_mean_size": 2.8, "mean_absolute_difference_in_changes_between_members_as_percent_of_their_mean_size": 34.5}}}, {"quantity": "the energy with no polar shift over the polar form's, on that form's lattice, in meV per cell", "methods_and_checks": ["Plane-wave PAW DFT in VASP, for free-standing layers with static nuclei, each in its method's own structure. Any values in HSE06 or the RPA are instead single points on the r²SCAN+rVV10 structures. Each layer's type of structure is assumed, and it may never have been made in that form. The layer has two puckered planes, in a rectangular cell of 4 atoms. Its polar shift is the metals' along x (armchair), against the chalcogens that they face across the layer. The barrier is the top of the path over the polar form, with that form's lattice held. A free lattice could instead turn its polar axis by way of the form with the shift along the diagonal, which lies far lower. Polarisations, energies and gaps weren't checked against measurements. r²SCAN+rVV10's polar displacements are 21% off those measured in bulk crystals."], "members": [{"member": "SiGeSe₂ (Si and Se above, Ge and Se below)", "note": "In r²SCAN+rVV10, r²SCAN, PBEsol and LDA another form lies lower. In PBEsol and LDA its energies are single points with 20×20 k-points, which is finer than in most cases. Its own record lists a doubt.", "r²SCAN+rVV10": 890.49, "r²SCAN": 1041.93, "PBEsol": 59.31, "LDA": 52.06, "HSE06": 896.77}, {"member": "SiSe", "note": "In r²SCAN+rVV10, r²SCAN, PBEsol and LDA another form lies lower. In PBEsol and LDA its energies are single points with 20×20 k-points, which is finer than in most cases. Its own record lists a doubt.", "r²SCAN+rVV10": 1114.29, "r²SCAN": 1246.64, "PBEsol": 60.49, "LDA": 56.63, "HSE06": 1144.61}, {"member": "SnSiSe₂ (Si and Se above, Sn and Se below)", "note": "In r²SCAN+rVV10, r²SCAN, PBEsol and LDA another form lies lower. In LDA its energies are single points with 20×20 k-points, which is finer than in most cases. Its own record lists a doubt.", "r²SCAN+rVV10": 711.9, "r²SCAN": 871.91, "PBEsol": 147.55, "LDA": 124.12, "HSE06": 735.69}], "agreement": {"margin": 0.5, "all methods": {"on_each_member's_sign": {"agree": 3, "disagree": 0}, "on_each_pair's_order": {"agree": 1, "disagree": 2}}, "r²SCAN against r²SCAN+rVV10": {"on_each_member's_sign": {"agree": 3, "disagree": 0}, "on_each_pair's_order": {"agree": 3, "disagree": 0}, "mean_difference": 148.0, "mean_absolute_difference_as_percent_of_the_mean_size": 16.3, "mean_absolute_difference_in_changes_between_members_as_percent_of_their_mean_size": 6.9}, "PBEsol against r²SCAN+rVV10": {"on_each_member's_sign": {"agree": 3, "disagree": 0}, "on_each_pair's_order": {"agree": 1, "disagree": 2}, "mean_difference": -816.0, "mean_absolute_difference_as_percent_of_the_mean_size": 90.2, "mean_absolute_difference_in_changes_between_members_as_percent_of_their_mean_size": 121.6}, "LDA against r²SCAN+rVV10": {"on_each_member's_sign": {"agree": 3, "disagree": 0}, "on_each_pair's_order": {"agree": 1, "disagree": 2}, "mean_difference": -828.0, "mean_absolute_difference_as_percent_of_the_mean_size": 91.4, "mean_absolute_difference_in_changes_between_members_as_percent_of_their_mean_size": 116.8}, "HSE06 against r²SCAN+rVV10": {"on_each_member's_sign": {"agree": 3, "disagree": 0}, "on_each_pair's_order": {"agree": 3, "disagree": 0}, "mean_difference": 20.1, "mean_absolute_difference_as_percent_of_the_mean_size": 2.2, "mean_absolute_difference_in_changes_between_members_as_percent_of_their_mean_size": 6.0}}}, {"quantity": "the polar shift along x, in Å", "methods_and_checks": ["Plane-wave PAW DFT in VASP, for free-standing layers with static nuclei, each in its method's own structure. Any values in HSE06 or the RPA are instead single points on the r²SCAN+rVV10 structures. Each layer's type of structure is assumed, and it may never have been made in that form. The layer has two puckered planes, in a rectangular cell of 4 atoms. Its polar shift is the metals' along x (armchair), against the chalcogens that they face across the layer. The barrier is the top of the path over the polar form, with that form's lattice held. A free lattice could instead turn its polar axis by way of the form with the shift along the diagonal, which lies far lower. Polarisations, energies and gaps weren't checked against measurements. r²SCAN+rVV10's polar displacements are 21% off those measured in bulk crystals."], "members": [{"member": "SiGeSe₂ (Si and Se above, Ge and Se below)", "note": "In r²SCAN+rVV10, r²SCAN, PBEsol and LDA another form lies lower. In PBEsol and LDA its energies are single points with 20×20 k-points, which is finer than in most cases. Its own record lists a doubt.", "r²SCAN+rVV10": 0.682, "r²SCAN": 0.735, "PBEsol": 0.283, "LDA": 0.27}, {"member": "SiSe", "note": "In r²SCAN+rVV10, r²SCAN, PBEsol and LDA another form lies lower. In PBEsol and LDA its energies are single points with 20×20 k-points, which is finer than in most cases. Its own record lists a doubt.", "r²SCAN+rVV10": 0.744, "r²SCAN": 0.79, "PBEsol": 0.286, "LDA": 0.279}, {"member": "SnSiSe₂ (Si and Se above, Sn and Se below)", "note": "In r²SCAN+rVV10, r²SCAN, PBEsol and LDA another form lies lower. In LDA its energies are single points with 20×20 k-points, which is finer than in most cases. Its own record lists a doubt.", "r²SCAN+rVV10": 0.638, "r²SCAN": 0.702, "PBEsol": 0.34, "LDA": 0.32}], "agreement": {"margin": 0.01, "all methods": {"on_each_member's_sign": {"agree": 3, "disagree": 0}, "on_each_pair's_order": {"agree": 0, "disagree": 2, "too_close_to_tell": 1}}, "r²SCAN against r²SCAN+rVV10": {"on_each_member's_sign": {"agree": 3, "disagree": 0}, "on_each_pair's_order": {"agree": 3, "disagree": 0}, "mean_difference": 0.0543, "mean_absolute_difference_as_percent_of_the_mean_size": 7.9, "mean_absolute_difference_in_changes_between_members_as_percent_of_their_mean_size": 17.0}, "PBEsol against r²SCAN+rVV10": {"on_each_member's_sign": {"agree": 3, "disagree": 0}, "on_each_pair's_order": {"agree": 0, "disagree": 2, "too_close_to_tell": 1}, "mean_difference": -0.385, "mean_absolute_difference_as_percent_of_the_mean_size": 56.0, "mean_absolute_difference_in_changes_between_members_as_percent_of_their_mean_size": 150.9}, "LDA against r²SCAN+rVV10": {"on_each_member's_sign": {"agree": 3, "disagree": 0}, "on_each_pair's_order": {"agree": 0, "disagree": 2, "too_close_to_tell": 1}, "mean_difference": -0.398, "mean_absolute_difference_as_percent_of_the_mean_size": 57.9, "mean_absolute_difference_in_changes_between_members_as_percent_of_their_mean_size": 138.7}}}, {"quantity": "the gap, in eV", "methods_and_checks": ["Plane-wave PAW DFT in VASP, for free-standing layers with static nuclei, each in its method's own structure. Any values in HSE06 or the RPA are instead single points on the r²SCAN+rVV10 structures. Each layer's type of structure is assumed, and it may never have been made in that form. The layer has two puckered planes, in a rectangular cell of 4 atoms. Its polar shift is the metals' along x (armchair), against the chalcogens that they face across the layer. The barrier is the top of the path over the polar form, with that form's lattice held. A free lattice could instead turn its polar axis by way of the form with the shift along the diagonal, which lies far lower. Polarisations, energies and gaps weren't checked against measurements. r²SCAN+rVV10's polar displacements are 21% off those measured in bulk crystals."], "members": [{"member": "SiGeSe₂ (Si and Se above, Ge and Se below)", "note": "In r²SCAN+rVV10, r²SCAN, PBEsol and LDA another form lies lower. In PBEsol and LDA its energies are single points with 20×20 k-points, which is finer than in most cases. Its own record lists a doubt.", "r²SCAN+rVV10": 1.538, "r²SCAN": 1.675, "PBEsol": 0.599, "PBEsol with spin–orbit coupling": 0.568, "LDA": 0.565, "HSE06": 1.898}, {"member": "SiSe", "note": "In r²SCAN+rVV10, r²SCAN, PBEsol and LDA another form lies lower. In PBEsol and LDA its energies are single points with 20×20 k-points, which is finer than in most cases. Its own record lists a doubt.", "r²SCAN+rVV10": 1.498, "r²SCAN": 1.559, "PBEsol": 0.345, "PBEsol with spin–orbit coupling": 0.333, "LDA": 0.326, "HSE06": 1.919}, {"member": "SnSiSe₂ (Si and Se above, Sn and Se below)", "note": "In r²SCAN+rVV10, r²SCAN, PBEsol and LDA another form lies lower. In LDA its energies are single points with 20×20 k-points, which is finer than in most cases. Its own record lists a doubt.", "r²SCAN+rVV10": 1.058, "r²SCAN": 1.193, "PBEsol": 0.524, "PBEsol with spin–orbit coupling": 0.472, "LDA": 0.503, "HSE06": 1.351}], "agreement": {"margin": 0.02, "all methods": {"on_each_member's_sign": {"agree": 3, "disagree": 0}, "on_each_pair's_order": {"agree": 1, "disagree": 2}}, "r²SCAN against r²SCAN+rVV10": {"on_each_member's_sign": {"agree": 3, "disagree": 0}, "on_each_pair's_order": {"agree": 3, "disagree": 0}, "mean_difference": 0.111, "mean_absolute_difference_as_percent_of_the_mean_size": 8.1, "mean_absolute_difference_in_changes_between_members_as_percent_of_their_mean_size": 15.8}, "PBEsol against r²SCAN+rVV10": {"on_each_member's_sign": {"agree": 3, "disagree": 0}, "on_each_pair's_order": {"agree": 2, "disagree": 1}, "mean_difference": -0.875, "mean_absolute_difference_as_percent_of_the_mean_size": 64.1, "mean_absolute_difference_in_changes_between_members_as_percent_of_their_mean_size": 129.0}, "PBEsol with spin–orbit coupling against r²SCAN+rVV10": {"on_each_member's_sign": {"agree": 3, "disagree": 0}, "on_each_pair's_order": {"agree": 2, "disagree": 1}, "mean_difference": -0.907, "mean_absolute_difference_as_percent_of_the_mean_size": 66.5, "mean_absolute_difference_in_changes_between_members_as_percent_of_their_mean_size": 120.6}, "LDA against r²SCAN+rVV10": {"on_each_member's_sign": {"agree": 3, "disagree": 0}, "on_each_pair's_order": {"agree": 2, "disagree": 1}, "mean_difference": -0.9, "mean_absolute_difference_as_percent_of_the_mean_size": 66.0, "mean_absolute_difference_in_changes_between_members_as_percent_of_their_mean_size": 128.5}, "HSE06 against r²SCAN+rVV10": {"on_each_member's_sign": {"agree": 3, "disagree": 0}, "on_each_pair's_order": {"agree": 2, "disagree": 1}, "mean_difference": 0.358, "mean_absolute_difference_as_percent_of_the_mean_size": 26.2, "mean_absolute_difference_in_changes_between_members_as_percent_of_their_mean_size": 26.7}}}]}